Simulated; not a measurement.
{"formula": "Au9Ga2Bi", "space_group": "P6/mmm", "property": "Mössbauer parameters", "of": {"nucleus": "197Au"}, "method": {"name": "r²SCAN", "program": "dft", "known_error": "Those of linear gold(I) were 11 to 38% too small, and those of square-planar gold(III) up to 1.9 mm/s off, most of all where the measured one is near zero."}, "notes": ["Spin–orbit coupling is left out, which can move the gradients at and beside Au and Bi. In our tests it moved some heavy elements' by next to nothing, and Bi's in Bi₂Se₃ by over half."], "caution": "Some of these results are doubtful; see the notes after them.", "values": {"sites": {"Au1": {"isomer_shift_mm_per_s": null, "quadrupole_splitting_mm_per_s": 0.49, "Vzz_1e21_V_per_m2": 4.41, "asymmetry": 0.47, "Vzz_axis": "along c"}, "Au2": {"isomer_shift_mm_per_s": null, "quadrupole_splitting_mm_per_s": -1.52, "Vzz_1e21_V_per_m2": -14.3, "asymmetry": 0.2, "Vzz_axis": "at right angles to c"}}}, "structure": {"cell": {"a": 8.885, "c": 3.251}, "sites": [["Au", "3f", 0.5, 0, 0], ["Au", "6m", 0.1847, 0.3694, 0.5], ["Ga", "2c", "1/3", "2/3", 0], ["Bi", "1a", 0, 0, 0]], "relaxed_in": "r²SCAN", "starting_structure": "a calculated one from the Alexandria database"}, "ground_state": {"method": "r²SCAN", "program": "dft", "energy_above_hull_meV_per_atom": 65, "magnetic_order": "none"}, "notes_on_the_results": {"notes": ["The parameters are for atoms at rest. Velocities are for the γ ray of 77.3 keV. The splitting has the sign of eQVzz, for the ground level's tabulated quadrupole moment Q of +547 mb (Stone, IAEA, INDC(NDS)-0833, 2021). A site's number counts its element's sites in the structure's order.", "At Au1 the isomer shift comes out as −0.15 mm/s.", "At Au1, a coarser mesh of k-points changes the quadrupole splitting by 0.07 mm/s.", "At Au2 the isomer shift comes out as +0.20 mm/s.", "By Löwdin's projections in the DFT code, Au1's d orbitals hold 9.70 electrons, and dxy + dx²−y² − (dxz + dyz)/2 − dz² is −0.05, with z along the axis of Vzz; Au2's d orbitals hold 9.73 electrons, and dxy + dx²−y² − (dxz + dyz)/2 − dz² is −0.01, with z along the axis of Vzz. These counts move charge from anions to cations, so they compare only between sites with like neighbours, and to about 0.03 electron. A positive imbalance makes Vzz more positive, but uneven p orbitals, which aren't counted, often outweigh it.", "The isomer shift is against a source in Pt, from the density at the nucleus by a straight line that is fitted to the measured shifts of 12 sites. It misses those by nearly a fifth of their range, so the shift isn't given as a value."]}, "run_times": {"this_property": ["r²SCAN single point with electric field gradients (12 atoms, 980 k-points): 50 s on 4 vCPUs (Intel Xeon).", "r²SCAN single point with electric field gradients on a coarser k-mesh as a check (12 atoms, 540 k-points): 24 s on 4 vCPUs (Intel Xeon).", "r²SCAN single point (12 atoms, 540 k-points): 60 s on 4 vCPUs (Intel Xeon).", "Together these used 8.9 vCPU-minutes."]}}